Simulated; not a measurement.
{"formula": "RaBiO2Br", "space_group": "Cmcm", "property": "effective masses", "method": {"name": "r²SCAN+rVV10 without spin–orbit coupling or phonons, as the bare bands' conductivity masses, averaged over each edge's carriers at 300 K", "program": "The DFT code and BoltzTraP2 26.3.1", "known_error": "Without spin–orbit coupling, masses in compounds of Tl, Pb, Bi, Po or At can be far off, and in our tests on two lead chalcogenides were about four times the measured ones or more."}, "notes": ["A carrier's mass is the harmonic mean over directions.", "The distance to the next band is the least at one k-point, among the states within 0.1 eV of the edge.", "Spin–orbit coupling on its heavy atoms can change the masses markedly.", "Coordinates of k are in the reciprocal axes of the conventional cell.", "The remaining notes are on the crystal's structure and ground state.", "Nearly all the compounds of Ra from which the hull is built are copies of like elements' compounds, so a missing competing phase is likelier than usual.", "Without spin–orbit coupling, a wide gap in r²SCAN+rVV10 of an oxide of Bi is typically within about 10% of the measured edge of absorption.", "With spin–orbit coupling a gap in r²SCAN+rVV10 is usually too narrow, so it needn't be nearer the real one than the gap without."], "structure": {"cell": {"a": 6.08, "b": 13.595, "c": 5.802}, "sites": [["Ra", "4c", 0, 0.116, 0.25], ["Bi", "4c", 0, 0.4286, 0.25], ["O", "8e", 0.2796, 0, 0], ["Br", "4c", 0, 0.7505, 0.25]], "relaxed_in": "r²SCAN+rVV10", "starting_structure": "a calculated one, made by putting other elements into a structure from the Materials Project or the Crystallography Open Database, with its cell estimated from like compounds, by learned potentials and a fit to DFT's volumes"}, "values": {"electron_mass_mₑ": 0.7, "electron_masses_by_direction_mₑ": {"along c": 0.46, "along a": 0.74, "along b": 1.3}, "electron_density_of_states_mass_mₑ": 1.2, "effective_density_of_conduction_states_at_300_K_per_cm3": 3.2e+19, "conduction_bottom_at": "near k = (0.35, 0, 0)", "distance_to_the_next_conduction_band_eV": 0.59, "hole_mass_mₑ": 2.8, "hole_masses_by_direction_mₑ": {"along a": 1.4, "along c": 3.3, "along b": 43}, "hole_density_of_states_mass_mₑ": 5.8, "effective_density_of_valence_states_at_300_K_per_cm3": 3.5e+20, "valence_top_at": "zone-boundary point k = (0.5, 0.5, 0)", "distance_to_the_next_valence_band_eV": 0.47}, "ground_state": {"method": "r²SCAN+rVV10", "program": "dft", "energy_above_hull_meV_per_atom": 0, "magnetic_order": "none"}, "run_times": {"this_property": ["r²SCAN+rVV10 single point with band energies, 2 runs (10 atoms, 36 k-points): 15 s (bands at 1 k-point) and 24 s (bands at 50 k-points) on 4 vCPUs.", "r²SCAN+rVV10 single point with band energies, 4 runs (10 atoms, 36 k-points): from 37 s (bands at 320 k-points) to 41 s (bands at 257 k-points) on 16 vCPUs (Intel Xeon), summing to 2.6 min.", "BoltzTraP2, band interpolation and Boltzmann transport (10 atoms, 4 bands, 518 irreducible k-points): 4 s on 4 vCPUs (Intel Xeon).", "Together these used 44 vCPU-minutes."]}}